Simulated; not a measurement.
{"formula": "PdPaF6", "space_group": "P-1", "property": "band gap", "method": {"name": "HSE06, without phonons or spin–orbit coupling", "program": "dft", "known_error": "In our one test on a magnet of a 4d or 5d metal HSE06's gap was about 2 eV wider than the measured one, and in 44 magnetic insulators of 3d metals it missed by 0.7 eV on average."}, "notes": ["The least direct gap is taken within one spin.", "Spin–orbit coupling, which is left out, splits the 5f bands of protactinium, and may change this gap markedly.", "Coordinates of k are in the reciprocal axes of the conventional cell.", "The remaining notes are on the crystal's structure and ground state.", "Few compounds of Pa have been made, so a missing competing phase is likelier than usual.", "r²SCAN+rVV10 can choose the wrong magnetic order, or give one to a crystal that really has none."], "caution": "The crystal's structure or ground state is in some doubt; see the notes after the results.", "values": {"band_gap_eV": 1.95, "gap_type": "between opposite spins", "valence_top_at": "zone-boundary point k = (0, 0.5, 0)", "conduction_bottom_at": "zone-boundary point k = (0.5, 0.5, 0.5)", "least_direct_gap_eV": 2.01, "least_direct_gap_at": "zone-boundary point k = (0.5, 0.5, 0)", "band_gap_with_spin_orbit_eV": null, "sizes_of_the_largest_moments_within_atomic_spheres_μB": {"Pd": 0.8}}, "structure": {"cell": {"a": 3.967, "b": 5.216, "c": 6.789, "alpha": 89.11, "beta": 64.6, "gamma": 69.58}, "sites": [["Pd", "1a", 0, 0, 0], ["Pa", "1g", 0, 0.5, 0.5], ["F", "2i", 0.1145, 0.6953, 0.2153], ["F", "2i", 0.615, 0.256, 0.4996], ["F", "2i", 0.356, 0.1671, 0.2268]], "relaxed_in": "r²SCAN+rVV10", "starting_structure": "a calculated one from the Open Quantum Materials Database"}, "ground_state": {"method": "r²SCAN+rVV10", "program": "dft", "energy_above_hull_meV_per_atom": 130, "band_gap_eV": 0.6, "band_gap_with_spin_orbit_eV": 0.47, "magnetic_order": "ferromagnetic", "kind_of_order_is_decided_in_this_method": false}, "notes_on_the_results": {"notes": ["The valence top is in the minority spin, and the conduction bottom in the other.", "HSE06 with spin–orbit coupling isn't set up here for magnets. The change that the coupling makes in r²SCAN+rVV10 would leave a gap of 1.82 eV, but what it does to this partly filled shell there needn't hold in HSE06.", "The remaining notes are on the crystal's structure and ground state.", "The crystal's relaxation moved far from the starting structure.", "The crystal's strongest bonds, judged by their lengths, formed layers before its relaxation, and now form a three-dimensional network.", "Started from a learned potential's guess instead, DFT relaxes the crystal into another form, with space group P-1 and 13.66 Å³ per atom, which is 7 meV per atom lower, and which the energy above the hull doesn't count.", "The magnetic order is undecided, since the lowest states are too close to rank with confidence."]}, "run_times": {"this_property": ["HSE06 single point with band energies (8 atoms, 72 k-points, bands at 5 k-points, spin-polarised): 1.7 min on 16 vCPUs (Intel Xeon)."]}}